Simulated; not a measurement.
{"formula": "Co7Ru", "space_group": "Fm-3m", "property": "electric field gradients and quadrupole couplings", "method": {"name": "r²SCAN", "program": "dft", "known_error": "In our tests on 74 crystals, none a known magnet or with a U, 83 quadrupole couplings lay typically 10% from the measured ones, but small ones can be far off, and in four salts with nearly degenerate d orbitals Fe's Mössbauer splittings were mostly 1.6 to 3 times too large."}, "notes": ["The gradients are for atoms at rest. Vzz is the tensor's principal value of largest size. A coupling is the size of eQVzz/h, for the isotope's tabulated quadrupole moment Q (Stone, IAEA, INDC(NDS)-0833, 2021). A site's number counts its element's sites in the structure's order.", "The gradients are those of the magnetic state, whose order, uneven filling of the orbitals or slight distortion can give a site a gradient or an asymmetry that the structure's symmetry forbids. Where it makes a site's atoms differ, the largest is given. An NQR line leaves out the hyperfine field of that order, which would split it.", "The remaining notes are on the crystal's structure and ground state.", "r²SCAN puts the magnetic metals Cr, Fe and Co too low in energy beside many of their compounds, so one that has been made can seem unstable, most of all where that element is among its competing phases.", "r²SCAN can give a metal moments that are too large, or that the real one lacks, and can choose the wrong order."], "caution": "The crystal's structure or ground state is in some doubt; see the notes after the results.", "values": {"sites": {"Co1": {"Vzz_1e21_V_per_m2": 0.0}, "Co2": {"Vzz_1e21_V_per_m2": -2.69, "asymmetry": 0.16, "Vzz_axis": "along ⟨110⟩ (towards a neighbouring Ru)", "isotope": "59Co", "quadrupole_coupling_size_MHz": 27.3, "highest_NQR_line_MHz": 5.83}, "Ru": {"Vzz_1e21_V_per_m2": 0.0}}}, "structure": {"cell": {"a": 7.149}, "sites": [["Co", "4a", 0, 0, 0], ["Co", "24d", 0, 0.25, 0.25], ["Ru", "4b", 0.5, 0.5, 0.5]], "relaxed_in": "r²SCAN", "starting_structure": "a calculated one from the Alexandria database"}, "ground_state": {"method": "r²SCAN", "program": "dft", "energy_above_hull_meV_per_atom": 70, "magnetic_order": "ferromagnetic"}, "notes_on_the_results": {"notes": ["By Löwdin's projections, Co2's d orbitals hold 7.72 electrons, and dxy + dx²−y² − (dxz + dyz)/2 − dz² is −0.01, with z along the axis of Vzz. These counts move charge from anions to cations, so they compare only between sites with like neighbours, and to about 0.03 electron. A positive imbalance makes Vzz more positive, but uneven p orbitals, which aren't counted, often outweigh it.", "The remaining notes are on the crystal's structure and ground state.", "The ground state leaves out spin–orbit coupling, which is strong on Ru, and can change or remove the moments, and with them the order and any gap."]}, "run_times": {"this_property": ["r²SCAN single point with electric field gradients (8 atoms, 16×16×16 k-mesh, spin-polarised): 55 s on 16 vCPUs (Intel Xeon).", "r²SCAN single point with electric field gradients (8 atoms, 13×13×13 k-mesh, spin-polarised): 1.9 min on 4 vCPUs (Intel Xeon).", "r²SCAN single point (8 atoms, 1,024 k-points, spin-polarised): 89 s on 4 vCPUs (Intel Xeon).", "Together these used 28 vCPU-minutes."]}}